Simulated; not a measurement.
{"formula": "IrSiS", "space_group": "P2_1/c", "property": "point defect", "of": {"defect": "Cl on S's site"}, "method": {"name": "DD-RSH-CAM supercell at one k-point, with the atoms held where r²SCAN left them after a search in PBEsol, and corrected for its size", "program": "VASP 6.6.1, with our DFT code for the band gap and the permittivities, and pydefect 0.10.1 for the correction", "known_error": "Seventeen donors' levels were 0.19 eV from measured ones on average, but the six deeper than 0.1 eV were 0.4 off and the worst 1.7."}, "notes": ["Charges from +1 to −1 were calculated, in a supercell of 72 atoms whose images lie 11.2 Å apart. There, at one mean-value k-point, away from Γ, VASP relaxed ten defect structures with PBEsol, and then, with r²SCAN, the best at each charge that the defect held. A relaxation stops, often at its first step in the second functional, once it is predicted to gain under 4 meV more in the first or 8 meV in the second, and that gain is counted. One that runs out of steps may have up to 50 meV left. The size correction (after Kumagai and Oba) uses a static permittivity of 15.9 to 17.2 by axis.", "Only the nearest neighbours are listed, so longer bonds may be left out.", "The remaining notes are on the crystal's structure and ground state.", "The gap in r²SCAN is typically 20 to 30% too narrow, by our tests."], "caution": "Some of these results are doubtful; see the notes after them.", "values": {"host_band_gap_eV": 1.62, "stable_charges": [1, 0], "further_charges_may_be_stable": true, "transition_levels": [{"charges": "+1/0", "above_valence_band_eV": null, "below_conduction_band_eV": null}]}, "structure": {"cell": {"a": 5.861, "b": 5.896, "c": 5.954, "beta": 111.6}, "sites": [["Ir", "4e", 0.2283, 0.005, 0.2079], ["Si", "4e", 0.1606, 0.1304, 0.8164], ["S", "4e", 0.3392, 0.6126, 0.1355]], "relaxed_in": "r²SCAN", "starting_structure": "a guess, made by putting other elements into another crystal's structure, and relaxing or resizing it with learned potentials"}, "ground_state": {"method": "r²SCAN", "program": "our DFT code", "energy_above_hull_meV_per_atom": 0, "magnetic_order": "none"}, "notes_on_the_results": {"notes": ["VASP then ran DD-RSH-CAM on three of the defect's structures and on the perfect cell, with the atoms held. Those are the states that were stable in r²SCAN or might become so, and the hybrid hasn't tested any other charge. The valence-band top is the perfect cell's highest level, moved by r²SCAN's step from its k-point to the true top, and the gap of 1.6 eV is DD-RSH-CAM's by our DFT code. These values leave out spin–orbit coupling, which narrows the ground state's gap by 0.08 eV. DD-RSH-CAM's share of exact exchange falls from 100% at short range to 8% at long range, which is the inverse of the crystal's electronic permittivity, and is half way between at 0.3 Å. Where a band edge is made of d levels whose shell isn't full, DD-RSH-CAM's gap can be far too wide: by 1 to 3 eV in the monoxides from MnO to NiO (Liu et al., 2020, J. Phys.: Condens. Matter 32, 015502). In our tests it is 0.7 eV too wide in TiO₂, whose shell is empty, and in LiCoO₂, whose cobalt has no moment, it is 6.5 eV where HSE06 gives 4.2.", "A carrier is widely spread in the hybrid. In so small a cell its exchange with itself and the size correction then make its level too deep, so that isn't settled.", "A charge of −1 isn't counted, since its last carriers are probably the band's own, which only so small a cell holds near the defect.", "As the Fermi level rises through the gap, the defect's charge seems to go from +1 to 0, then −1. (+1/0) isn't settled, and came out 1.43 eV above the valence-band top and 0.20 eV below the conduction-band bottom. (0/−1) isn't settled, and came out 1.53 eV above the valence-band top and 0.09 eV below the conduction-band bottom.", "Counting from the valence-band top, the study from r²SCAN's energies, in HSE06's gap of 1.8 eV, has (+1/0) shallow, about 0.035 eV from the conduction-band bottom by a hydrogen-like model.", "At a charge of +1, it has 1 Si at 2.38 Å and 3 Ir at 2.51 to 2.59 Å, where S had 1 Si at 2.27 Å and 3 Ir at 2.44 to 2.48 Å. At a charge of 0, with one unpaired electron and 46% of the atoms' spin on five Ir, it has 1 Si at 2.36 Å and 3 Ir at 2.51 to 2.66 Å, where S had 1 Si at 2.27 Å and 3 Ir at 2.44 to 2.48 Å. At a charge of −1, it has 1 Si at 2.32 Å and 2 Ir at 2.46 to 2.52 Å, where S had 1 Si at 2.27 Å and 3 Ir at 2.44 to 2.48 Å (of which 1 Ir is now 2.85 Å away), and lies 0.3 Å off the site.", "At a charge of 0 and −1 a carrier has a wide orbital, which in so small a cell gains up to 0.14 eV too much by exchange with itself, so it may be bound that much less.", "At a charge of −1 the extra electrons spread widely from each of the search's usual starting structures that settled in PBEsol, whose conduction band lies too low. So four distorted starting structures were relaxed again at a k-point where that band lies 0.29 eV higher. The lowest structure that kept those electrons localised gave no such state back at the usual k-point, with its atoms held. A DX centre isn't ruled out."]}, "run_times": {"this_property": ["Our DFT code, r²SCAN DFPT permittivity and Born charges with their ground state (12 atoms, 128 k-points, further k-points of its own for the field's response): 67 s on 16 vCPUs (AMD EPYC).", "Our DFT code, RPA@r²SCAN dielectric matrix at one q-point with its ground state (12 atoms, 4 k-points, 798 empty bands, 150 eV screening cutoff): 12 s on 16 vCPUs (Intel Xeon).", "Our DFT code, DD-RSH-CAM single point (12 atoms, 80 k-points): 74 s on 16 vCPUs (Intel Xeon).", "Our DFT code, DD-RSH-CAM's screened stand-in single point with band energies (12 atoms, 80 k-points, bands at 7 k-points): 2.5 min on 16 vCPUs (Intel Xeon).", "Our DFT code, r²SCAN single point (12 atoms, 48 k-points): 5 s on 4 vCPUs (AMD EPYC).", "Our DFT code, HSE06 single point with band energies (12 atoms, 80 k-points, bands at 7 k-points): 2.7 min on 16 vCPUs (Intel Xeon).", "Our DFT code, r²SCAN single point with band energies (12 atoms, 96 k-points, bands at 4 k-points): 16 s on 4 vCPUs (Intel Xeon).", "Our DFT code, r²SCAN DFPT Γ-point phonons, permittivity and Born charges with their ground state (12 atoms, 128 k-points, further k-points of its own for the field's response): 1.7 min on 16 vCPUs (AMD EPYC).", "pydefect, finite-size charge corrections, 13 runs: 2 to 3 s each on 4 vCPUs, summing to 30 s.", "Its runs, timed or not, include those on the perfect crystal, and the semilocal search for the defect's structures."]}}